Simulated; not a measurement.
{"formula": "TiVMn", "space_group": "Imma", "property": "magnetic moments under pressure", "method": {"name": "r²SCAN, from cells of slightly less and more volume with the shape and atoms relaxed, at 0 K", "program": "dft", "known_error": "In our tests of r²SCAN on three strongly magnetic metals, the net moment's fall with pressure was within 12% of the measured one in two of them, but three times too small in YFe₂, and in 29 crystals whose d ln m/d ln V was 1 or more, another meta-GGA found no magnetic order in half, and typically differed by a factor of two in the rest."}, "notes": ["r²SCAN can give V, Cr or Mn moments that are too large, or that the real metal lacks, and may then make it far too soft. In one test, on ten metals in which a third or more of the atoms were of those elements and had at least 1 μB, three bulk moduli were 24 to 43% below the measured ones, and the rest within 18%.", "The remaining notes are on the crystal's structure and ground state.", "r²SCAN can give a metal moments that are too large, or that the real one lacks, and can choose the wrong order."], "structure": {"cell": {"a": 5.109, "b": 4.936, "c": 6.844}, "sites": [["Ti", "4e", 0, 0.25, 0.6224], ["V", "4a", 0, 0, 0], ["Mn", "4c", 0.25, 0.25, 0.25]], "relaxed_in": "r²SCAN", "starting_structure": "a calculated one from the Alexandria database"}, "values": {"log_moment_slope_with_log_volume": 2.78, "hydrostatic_bulk_modulus_GPa": 109}, "ground_state": {"method": "r²SCAN", "program": "dft", "energy_above_hull_meV_per_atom": 12, "magnetic_order": "ferrimagnetic"}, "notes_on_the_results": {"notes": ["With 2% less and more volume (steps of 0.02 in ln V), and the shape and atoms relaxed, in the same magnetic order, the pressure changes by +2.26 and −2.10 GPa, which is a bulk modulus of 109 GPa. Each 1% of volume changes a by 0.38%, b by 0.24% and c by 0.38%.", "The integral of the spin density's size, which is 1.59 μB per atom, changes by −5.79% when squeezed and by +5.34% when stretched, so d ln m/d ln V is 2.78. The net moment doesn't change."]}, "run_times": {"this_property": ["r²SCAN relaxation in a fixed cell, 8 runs (6 atoms, 10×10×10 k-mesh, spin-polarised): from 12 s to 20 s (both of those: 1 step) on 16 vCPUs (AMD EPYC), summing to 2.1 min."]}}